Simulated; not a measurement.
{"formula": "Ba3CuGa4", "space_group": "Pmmn", "property": "plasma frequency and Fermi velocity", "method": {"name": "r²SCAN", "program": "The DFT code and BoltzTraP2 26.3.1", "known_error": "In our tests on 28 metals, its plasma frequencies missed the measured ones by 13% in the median and were mostly too high, most of all in the magnets Fe and FeSn, at 1.7 and 2.6 times the measured."}, "notes": ["BoltzTraP2 interpolated the bands from 570 irreducible k-points. The sums over the Fermi surface are at 300 K, without spin–orbit coupling. The plasma frequency is Drude's, unscreened. All electrons are taken to have one mean free path λ, which isn't calculated. Correlations that make electrons heavier are left out."], "values": {"plasma_frequency_eV": 2.02, "rms_fermi_velocity_1e5_m_per_s": 3.38, "resistivity_times_mean_free_path_1e-16_ohm_m2": 47.0, "lowest_plasma_frequency_eV": 0.89, "highest_plasma_frequency_eV": 3.07, "resistivity_times_mean_free_path_along_best_axis_1e-16_ohm_m2": 23.2, "resistivity_times_mean_free_path_along_worst_axis_1e-16_ohm_m2": 143}, "structure": {"origin_choice": 2, "cell": {"a": 6.1, "b": 12.39, "c": 6.148}, "sites": [["Ba", "2a", 0.25, 0.25, 0.0346], ["Ba", "4e", 0.25, 0.5049, 0.6867], ["Cu", "2b", 0.25, 0.75, 0.8231], ["Ga", "4e", 0.25, 0.6402, 0.1791], ["Ga", "4f", 0.5195, 0.25, 0.5248]], "relaxed_in": "r²SCAN", "starting_structure": "a calculated one from the Alexandria database"}, "ground_state": {"method": "r²SCAN", "program": "dft", "energy_above_hull_meV_per_atom": 50, "magnetic_order": "none"}, "notes_on_the_results": {"notes": ["The plasma frequency is 3.07 eV along a, 1.42 along c and 0.89 along b, with a root mean square of 2.02. On their own k-mesh, these sums have 0.40 states per eV and atom at the Fermi level.", "The resistivity times λ is 23.2 × 10⁻¹⁶ Ω m² along a, 72.1 along c and 143 along b, with a harmonic mean of 47.0."]}, "run_times": {"this_property": ["r²SCAN single point with band energies, 7 runs (16 atoms, 100 k-points): from 17 s (bands at 42 k-points) to 61 s (bands at 320 k-points) on 16 vCPUs, summing to 4.3 min.", "BoltzTraP2, band interpolation and Boltzmann transport, 4 runs (16 atoms): from 5 s (8 bands, 42 irreducible k-points) to 7 s (10 bands, 570 irreducible k-points) on 4 vCPUs (AMD EPYC), summing to 23 s.", "Together these used 71 vCPU-minutes."]}}